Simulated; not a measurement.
{"formula": "La6Pt2AsSe3", "space_group": "C2/m", "property": "orbital make-up of the electronic states", "method": {"name": "r²SCAN+rVV10, with Löwdin's projections of the states", "program": "our DFT code", "known_error": "In our tests on 61 crystals, our DFT code and VASP agreed within 0.05 eV on a centre and 1 point on a share nine times in ten, but another choice of orbitals often changes a share by 10 to 60% of itself, and typically moves a centre by 0.1 eV, or by 0.3 for an early metal's d and 0.7 for a metal's p."}, "notes": ["Our DFT code projects the states on free atoms' orbitals, made orthogonal by Löwdin's method, and our own script averages over energy, so counts and shares are approximate.", "A shell's centre is the mean energy of the middle 80% of its filled states, over all its element's atoms, and its marks are the means around their 10% and 90% points. Its count includes its share of the bonds, so a formally empty shell has one too.", "Energies are from the Fermi level, and states are counted down to −12 eV, or −17 for La 5d, As 4s, As 4p and Se 4p. A shell may have gaps between its marks, so its centre is a mean and needn't be a level. Weight in a distant band can pull a mark far out, and the centre too.", "Densities of states are of both spins, and are converged to about 5%, except beside narrow peaks and in dips. Those at the Fermi level are averaged over about 0.1 eV, so beside a steep edge they take in its tail.", "The rest of the states lies in shells that aren't named, such as most elements' outer s, or in no orbital, as between the atoms. Most metals' empty p shells aren't projected on, so their neighbours' counts and shares take in part of that weight.", "The d shell of La is wide enough to take in part of the neighbours' states, so its weight in the filled states and at the Fermi level can be too high.", "The f shell of La is empty in the free atom, so its count is mixed in from other states, and its weight in the filled states and at the Fermi level depends much on the projection.", "These states are calculated without spin–orbit coupling, which would split Pt 5d and Se 4p."], "values": {"filled_shells": {"La 5d": {"electrons_per_atom": 2.0, "centre_eV": -2.92, "lower_mark_eV": null, "upper_mark_eV": -0.2}, "La 4f": {"electrons_per_atom": 0.2, "centre_eV": -2.64, "lower_mark_eV": -4.1, "upper_mark_eV": -0.3}, "Pt 5d": {"electrons_per_atom": 8.9, "centre_eV": -3.75, "lower_mark_eV": -4.3, "upper_mark_eV": -3.3}, "As 4s": {"electrons_per_atom": 1.5, "centre_eV": -10.45, "lower_mark_eV": -10.5, "upper_mark_eV": -10.4}, "As 4p": {"electrons_per_atom": 3.8, "centre_eV": -2.43, "lower_mark_eV": -3.4, "upper_mark_eV": -2.1}, "Se 4p": {"electrons_per_atom": 4.5, "centre_eV": -3.96, "lower_mark_eV": -4.7, "upper_mark_eV": -2.9}}, "states_at_the_fermi_level_per_eV_per_atom": 0.7, "mean_states_per_eV_per_atom_in_ranges_from_the_fermi_level": {"−1.5 to 0 eV": 0.28, "−0.3 to 0 eV": 0.58, "0 to 0.3 eV": 0.84, "0 to 1.5 eV": 0.84}, "shares_at_the_fermi_level_percent": {"La 5d": 70, "La 4f": 7, "Se 4p": 3, "Pt 5d": 3, "As 4p": 1, "the rest": 16}, "states_at_the_fermi_level_per_eV_per_atom_of_its_element": {"La 5d": 0.99, "La 4f": 0.093, "Pt 5d": 0.12, "As 4s": 0.003, "As 4p": 0.067, "Se 4p": 0.09}}, "structure": {"cell": {"a": 19.009, "b": 4.24, "c": 8.792, "beta": 105.5}, "sites": [["La", "4i", 0.1667, 0, 0.0995], ["La", "4i", 0.171, 0, 0.5766], ["La", "4i", 0.4949, 0, 0.7517], ["Pt", "4i", 0.3319, 0, 0.6629], ["As", "2a", 0, 0, 0], ["Se", "2c", 0, 0, 0.5], ["Se", "4i", 0.3379, 0, 0.1616]], "relaxed_in": "r²SCAN+rVV10", "starting_structure": "a calculated one from the Alexandria database"}, "ground_state": {"method": "r²SCAN+rVV10", "program": "our DFT code", "energy_above_hull_meV_per_atom": 64, "magnetic_order": "none"}, "notes_on_the_results": {"notes": ["Part of La 5d lies far down, among the s bands, which pull its lower mark down to −6.7 eV, so that isn't given as a value.", "Within 1.5 eV of the Fermi level the density of states, per eV and atom and averaged over about 0.1 eV, is highest (1.40) at the upper end of that range. Unaveraged, it is under 0.002, as in a gap or a very light band, from about −1.68 to −0.98 eV."]}, "run_times": {"this_property": ["Our DFT code, r²SCAN+rVV10 single point with density of states (12 atoms, 405 k-points, 2,048-point k-mesh for the density of states): 2.0 min on 16 vCPUs (AMD EPYC)."]}}